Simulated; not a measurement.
{"formula": "La3Ni2Cu2Si4", "space_group": "Immm", "property": "optical response and colour of a metal", "method": {"name": "r²SCAN", "program": "dft", "known_error": "In our tests on 21 metals, its reflectance near 633 nm missed the measured one by 4 percentage points in the median, but by 19 to 28 in copper, TiN and AuAl₂, and in an earlier test by 38 in VN."}, "notes": ["The spectrum is that of independent particles, without local fields or spin–orbit coupling. The free electrons' damping isn't calculated, but taken as 0.1 eV. The transitions between bands are smeared by 0.1 eV, and their lifetimes, which would smooth peaks and dips, are left out.", "A reflectance is a flat surface's at normal incidence, and the colour is that of its mirror reflection in daylight. They and ε are means over polarisations. The film is free-standing and has that mean ε, and the sunlight is AM1.5G. The sphere is far smaller than the wavelength, and a value for a range is a mean over photon energy.", "r²SCAN misplaces the f levels of La, so the transitions from or to them are unreliable.", "The lowest plasmon is taken as the first energy at which ε₁ rises through zero with an ε₂ under 2, or under 5 if that zero is sharp. The strongest peak of energy loss can lie far higher. Over 8 eV ε₁ often grazes zero, so the plasmon can be many eV wide, and another zero could have counted. Its energy hasn't been tested against measurement."], "structure": {"cell": {"a": 4.151, "b": 4.237, "c": 23.679}, "sites": [["La", "2a", 0, 0, 0], ["La", "4j", 0.5, 0, 0.1527], ["Ni", "4i", 0, 0, 0.2486], ["Cu", "4j", 0.5, 0, 0.4003], ["Si", "4i", 0, 0, 0.4486], ["Si", "4j", 0.5, 0, 0.2967]], "relaxed_in": "r²SCAN", "starting_structure": "a calculated one from the Open Quantum Materials Database"}, "values": {"unscreened_plasma_energy_of_free_electrons_eV": 3.23, "least_unscreened_plasma_energy_over_polarisations_eV": 2.62, "polarisation_of_plasmon_and_onset": "along a", "lowest_plasmon_eV": 14.28, "interband_onset_eV": null, "reflectance_percent": {"450 nm": 41, "550 nm": 42, "633 nm": 42, "650 nm": 42}, "permittivity_at_633_nm": {"ε1": 2.7, "ε2": 12}, "interband_ε2": {"0.5 eV": 56, "0.75 eV": 35, "1 eV": 29, "1.25 eV": 20, "1.5 eV": 15, "2 eV": 12, "3 eV": 12, "5 eV": 8.6}, "colour_CIELAB": {"L*": 70, "a*": 0, "b*": 1, "C*": 1}, "sunlight_absorbed_by_an_opaque_piece_percent": 49, "daylight_through_a_10_nm_film_percent": 36, "width_of_hyperbolic_range_eV": 0.0, "absorption_of_a_small_sphere_in_water_um2_per_um3": {"400 to 700 nm": 17, "700 to 1350 nm": 8.1}, "mean_interband_ε2_from_800_to_2500_nm": 29}, "ground_state": {"method": "r²SCAN", "program": "dft", "energy_above_hull_meV_per_atom": 3, "magnetic_order": "none"}, "notes_on_the_results": {"notes": ["The free electrons' plasma energy is 3.23 eV (3.7 along a, 3.3 along b and 2.6 along c). The plasmon is given for light polarised along a, where the crystal conducts best. That polarisation's ε₁ first rises through zero at 1.57 eV, but with an ε₂ of 15 that is too damped to count as a plasmon. The lowest zero that is sharp, or has little loss, is the plasmon at 14.28 eV.", "For light polarised along a, the ε₂ of the transitions between bands is already over 1 at 0.3 eV, the lowest energy that is looked at, so no onset is given. A clear window, in which it stays under 1 just above the plasmon, is looked for only where the plasmon lies under 5 eV.", "At 633 nm, depending on the polarisation, it reflects 43% along a, 40% along b and 42% along c, a contrast of 2 points by the unrounded values.", "The absorption of a small sphere of it in water has no strong, clear peak between 0.5 and 5 eV, but rises to 53 μm² per μm³ by 5 eV. The sphere's plasmon needs ε₁ near −3.5 and a small ε₂.", "From 4.73 eV to 5.46 eV, ε₁ is negative for one polarisation and positive for another, and that is the widest of several such stretches. But to count as hyperbolic it has to be larger in size than ε₂ in both, and no such range is 0.05 eV wide. Within that stretch it comes nearest at 4.77 eV, where ε is 0.60 + 9.3i along a, 0.22 + 11i along b and −0.59 + 9.5i along c."]}, "run_times": {"this_property": ["r²SCAN single point with independent-particle optics (11 atoms, 288 k-points, 107 empty bands, k·p interpolation between the k-points): 36 min on 4 vCPUs (AMD EPYC)."]}}